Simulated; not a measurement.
{"formula": "BaHo4Si5O17", "space_group": "P2_1/m", "property": "effective masses", "method": {"name": "r²SCAN without spin–orbit coupling or phonons, as the bare bands' conductivity masses, averaged over each edge's carriers at 300 K", "program": "Our DFT code and BoltzTraP2 26.3.1"}, "notes": ["A carrier's mass is the harmonic mean over directions.", "The distance to the next band is the least at one k-point, among the states within 0.1 eV of the edge.", "A density-of-states mass gives the effective density of states at 300 K, and can lie under the conductivity mass where a band isn't parabolic.", "Real 4f levels, which are left out, can lie within the gap, and then take the place of a band edge.", "Coordinates of k are in the reciprocal axes of the conventional cell.", "The remaining notes are on the crystal's structure and ground state.", "Ho is calculated as trivalent, with its 4f electrons held in the core, so their moment and levels are left out. Its PAW file is pslibrary's, regenerated with an added f projector that was set by agreement with VASP.", "The gap in r²SCAN is usually too narrow, but the 4f levels that are left out, above all Pr's and Tb's, can really lie inside a wide gap, and make the real one narrower still."], "caution": "Some of these results are doubtful; see the notes after them.", "structure": {"cell": {"a": 5.508, "b": 19.752, "c": 6.855, "beta": 106.71}, "sites": [["Ba", "2e", 0.2413, 0.25, 0.3108], ["Ho", "4f", 0.302, 0.0386, 0.6183], ["Ho", "4f", 0.3539, 0.6587, 0.0205], ["Si", "2e", 0.064, 0.25, 0.7797], ["Si", "4f", 0.1969, 0.0611, 0.0953], ["Si", "4f", 0.2291, 0.6353, 0.4942], ["O", "2a", 0, 0, 0], ["O", "2e", 0.3573, 0.25, 0.9186], ["O", "2e", 0.8636, 0.25, 0.9123], ["O", "4f", 0.0188, 0.1835, 0.6292], ["O", "4f", 0.0415, 0.1287, 0.113], ["O", "4f", 0.1024, 0.563, 0.5198], ["O", "4f", 0.3637, 0.6732, 0.7053], ["O", "4f", 0.3707, 0.0734, 0.9402], ["O", "4f", 0.3752, 0.0347, 0.3142], ["O", "4f", 0.4206, 0.629, 0.3521]], "relaxed_in": "r²SCAN", "starting_structure": "a calculated one from the Materials Project"}, "values": {"electron_mass_mₑ": 0.48, "electron_masses_by_direction_mₑ": {"at 7° from [101]": 0.46, "across that direction": 0.49}, "electron_density_of_states_mass_mₑ": 0.48, "effective_density_of_conduction_states_at_300_K_per_cm3": 8.2e+18, "conduction_bottom_at": "Γ", "distance_to_the_next_conduction_band_eV": 0.25, "hole_mass_mₑ": 15, "hole_masses_by_direction_mₑ": {"at 7° from [10−1]": 10, "at 6° from [101]": 17, "along b": 20}, "hole_density_of_states_mass_mₑ": 13, "effective_density_of_valence_states_at_300_K_per_cm3": 1.1e+21, "valence_top_at": "zone-boundary point k = (0, 0, 0.5)", "distance_to_the_next_valence_band_eV": 0.0}, "ground_state": {"method": "r²SCAN", "program": "our DFT code", "energy_above_hull_meV_per_atom": 0, "magnetic_order_without_4f_moments": "none"}, "notes_on_the_results": {"notes": ["Two bands meet at the valence top, to within 5 meV."], "on_the_method": {"known_error": "We have no test on bands as narrow as its holes', whose masses depend strongly on the functional, and whose real carriers often hop as small polarons."}}, "run_times": {"this_property": ["Our DFT code, r²SCAN single point with band energies, 6 runs (54 atoms, 12 k-points): from 27 s (bands at 33 k-points) to 2.0 min (bands at 320 k-points) on 16 vCPUs (AMD EPYC), summing to 8.3 min.", "BoltzTraP2, band interpolation and Boltzmann transport (54 atoms, 14 bands, 472 irreducible k-points): 15 s on 4 vCPUs (AMD EPYC).", "Together these used 2.2 vCPU-hours."]}}